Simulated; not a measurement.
{"formula": "KF", "space_group": "Pm-3m", "property": "lattice thermal conductivity", "of": {"temperature_K": 600}, "method": {"name": "the phonons' Boltzmann equation with three-phonon, four-phonon and isotope scattering, and wave-like tunnelling between branches, on forces from r²SCAN", "program": "The DFT code, phono3py 4.13 and FourPhonon 1.3, with our own scripts for the force constants", "known_error": "In our tests near 300 K, some in PBEsol, crystals that were too anharmonic for this method or had imaginary modes came out at 0.3 to 4 times the measured value."}, "notes": ["Wavevectors q are in the reciprocal axes of the conventional cell.", "The remaining notes are on the crystal's structure and ground state.", "A real form can lie above another if it is made at high pressure or temperature. DFT can also misrank two forms, as r²SCAN puts rutile above anatase, and hcp Co above bcc.", "The gap of a halide in r²SCAN is typically 25 to 35% too narrow, by our tests."], "caution": "Some of these results are doubtful; see the notes after them.", "values": {"conductivity_W_per_m_K": null}, "structure": {"cell": {"a": 3.179}, "sites": [["K", "1a", 0, 0, 0], ["F", "1b", 0.5, 0.5, 0.5]], "relaxed_in": "r²SCAN", "starting_structure": "a calculated one from the Materials Project"}, "ground_state": {"method": "r²SCAN", "program": "dft", "energy_above_hull_meV_per_atom": 57, "magnetic_order": "none"}, "notes_on_the_results": {"notes": ["The conductivity isn't settled, since in displacements as large as thermal motion's at 600 K the cubic forces are 31.3% of the harmonic ones, and we trust force constants of the lattice at rest only up to 30%. The fitted force constants give no imaginary phonon.", "Its phonons' widths are on average 23.5% of their frequencies, counting none as over 100%, where we trust this perturbation theory only up to 8%. Without four-phonon scattering, whose calculated rates are unsure once they are so high, the mean width would be 13.5%. The solution itself came to 1.52 W/(m K), as a mean over directions. That and the figures below may be far off, and count as no values. In our tests, crystals that were too anharmonic mostly came out at 0.4 to 0.9 times their measured conductivities, but CuI at 4 times. The force constants were fitted to the forces in 72 randomly displaced supercells, with Born charges found by perturbation theory with r²SCAN.", "The heat capacity is 2.54 MJ/(m³ K). In displacements as large as classical thermal motion's, the cubic forces are 31% of the harmonic ones. The strongest bonds set that figure, which says little of a loosely held atom. Over all the modes, most of which carry little heat, the phonons' widths are on average 23.5% of their frequencies, and would be 13.5% without four-phonon scattering. Four-phonon collisions make 42% of the scattering of those that carry the heat.", "Half of the heat is carried by phonons below 99 cm⁻¹, and nine tenths below 182, in a spectrum that reaches 323. Half is carried by free paths of over 1.3 nm, in modes that hold 4.9% of the heat capacity. Half is carried by phonons that are faster than 3.3 km/s, and half by those that live longer than 0.39 ps. These medians follow whichever modes still carry the heat, so more scattering can raise them.", "By frequency, 18% of the heat is carried below 50 cm⁻¹, and from there, in steps of 25 cm⁻¹, the shares are 14, 18, 16, 12, 9, 8 and 2%, with 3% above 225. By branch, counted from the lowest at each wavevector, they are 20, 34, 29, 6, 7 and 3%.", "These are the 8 modes with the largest shares of the heat on this mesh of 9,261 wavevectors, each with its number of equivalent wavevectors, its frequency, speed and lifetime, and their joint share: branch 3 at q = (1/21, 0, 0), ×6, 29 cm⁻¹, 5.8 km/s, 11 ps, 4.4%; branch 2 at q = (1/21, 1/21, 0), ×12, 28 cm⁻¹, 3.9 km/s, 8.2 ps, 2.6%; branch 3 at q = (1/21, 1/21, 0), ×12, 34 cm⁻¹, 4.7 km/s, 3.3 ps, 1.6%; branch 2 at q = (2/21, 1/21, 0), ×24, 34 cm⁻¹, 4.6 km/s, 2.2 ps, 1.5%; branch 3 at q = (2/21, 1/21, 0), ×24, 59 cm⁻¹, 5.6 km/s, 1.4 ps, 1.4%; branch 3 at q = (1/7, 1/21, 0), ×24, 87 cm⁻¹, 5.4 km/s, 1.5 ps, 1.3%; branch 2 at q = (2/21, 2/21, 1/21), ×24, 55 cm⁻¹, 3.7 km/s, 3.1 ps, 1.2%; branch 3 at q = (2/21, 1/21, 1/21), ×24, 61 cm⁻¹, 5.4 km/s, 1.2 ps, 1.1%. The modes nearest Γ also stand for the longer waves that the mesh misses, so their shares, and those of the lowest frequencies, depend on the mesh. The four-phonon rates are sampled at random, so the lifetime and share of a mode that is scattered mostly that way can be far off.", "It would be 72% higher without four-phonon scattering, the same with one isotope of each element, and the same by relaxation times. Tunnelling between modes gives 18% of it, or 0.28 W/(m K), which is left out of the shares of the heat above. Our own correction for the longest sound waves, which phono3py's mesh samples poorly, gives 4% of the conductivity. In grains of 100 nm, whose walls scatter every phonon, it is 1.45 W/(m K), or 95% as much. That includes 0.28 W/(m K) of tunnelling, which was calculated again with the walls' scattering added to the modes' widths. Of the heat in those grains, tunnelling aside, half is carried below 105 cm⁻¹ and nine tenths below 183, and the lowest three branches carry 82%. Tunnelling isn't calculated again for the mean values without four-phonon scattering and with one isotope of each element, but is held at 0.28 W/(m K).", "By the fitted force constants, the lowest optical mode at Γ is 164 cm⁻¹, with 67% of its kinetic energy on F and 33% on K; and the lowest mode of the waves that double the cell, at M, is 60 cm⁻¹, with 100% of its kinetic energy on K. A mode can be low because its atoms are heavy, so these shares needn't show which atom is held most loosely.", "At 600 K its phonons are strongly damped. Heat then also shifts their frequencies, which is left out, and can change the value by a third or more.", "A separate calculation of its harmonic spectrum, by frozen waves, found no imaginary mode at its own wavevectors.", "The remaining notes are on the crystal's structure and ground state.", "The crystal lies 57 meV per atom above another structure of this formula, a measured one (COD 9008652) in space group Fm-3m."]}, "run_times": {"this_property": ["Drawing of randomly displaced supercells: 1 s on 4 vCPUs (AMD EPYC).", "r²SCAN single point, 76 runs: from 5 s (20 atoms, 12 k-points) to 24 s (30 atoms, 18 k-points) on 4 vCPUs (AMD EPYC), summing to 11 min.", "r²SCAN DFPT permittivity and Born charges with their ground state (2 atoms, 256 k-points, further k-points of its own for the field's response): 7 s on 4 vCPUs (AMD EPYC).", "phono3py and FourPhonon, phonon Boltzmann transport with three-phonon scattering and randomly sampled four-phonon processes, after a fit of force constants to given forces (2 atoms, 9,261 three-phonon q-points): 4.0 min on 16 vCPUs (AMD EPYC).", "Together these used 1.8 vCPU-hours."]}}